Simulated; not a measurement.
{"property": "adsorption energy", "adsorbate": "HfCl4", "adsorbate_name": "hafnium tetrachloride", "adsorbate_formula": "Cl4Hf", "surface": "bare anatase TiO₂(101)", "series": ["Adsorption of compounds of Hf on bare anatase TiO₂(101), changing the ligands", "Adsorption of the compounds MCl4 on bare anatase TiO₂(101), changing the central atom M", "Adsorption of HfCl4 on bare oxides, changing the oxide", "Adsorption of HfCl4 on bare TiO₂ and SrTiO₃, changing the form and face"], "definition": "The energy of the slab with one adsorbate, less those of the relaxed clean slab and the free adsorbate, so that a negative one means binding. It has no zero-point, thermal or spin–orbit term.", "method": "Plane-wave PAW DFT, with a dipole correction and Gaussian smearing of 0.01 eV, extrapolated to none. r²SCAN+rVV10 relaxed the slabs at a cutoff of 570 eV with the Γ point. rev-vdW-DF2, RPBE-D3, HSE06-D3 and ωB97M-V are self-consistent single points on those structures, at 510 eV (570 for ωB97M-V). D3 is the dftd3 library's, with zero damping for RPBE and Becke–Johnson damping for HSE06. The free adsorbate is in a box, at Γ. The DFT code's cutoffs are the middle of a smooth edge, and its single points have its search for lower electronic states. The slab's runs have no spin, and that with the adsorbate was tested for a magnetic state.", "slab": "The slab was cut from the bulk crystal, with 4 corrugated layers, of which the lowest is held. Its back is bare and relaxed. Its cell has 96 O and 48 Ti, and one adsorbate on one side, which is 0.86 per nm².", "search": "The learned potential PET-MAD with D3 and another learned potential proposed poses from 208 starts and 72 further moves. DFT took a few steps in 7 trials, and went on to relax 2. The search was for the whole molecule, and didn't look for its reactions, whose products may lie much lower. Starts were put in contact, so a barrier may lie between the gas and a structure here.", "known_errors": "Against 25 measured energies of small molecules on bare MgO, TiO₂ and ZnO, r²SCAN+rVV10 passed our check. It missed them by 0.12 eV on average (20% of their mean), always binding too strongly, and changes between like cases by 0.08 eV (23%). The other methods' errors in the energies were 9% in rev-vdW-DF2, 17% in RPBE-D3, 24% in HSE06-D3 and 19% in ωB97M-V. None of those adsorbates had Cl or Hf, so this case counts as unchecked. In 76 adsorptions of molecules on silicon and, less often, its oxide and nitride, mostly weak ones, the mean differences from our values corrected to CCSD(T) were 8% (0.05 eV) for r²SCAN+rVV10, 10% for rev-vdW-DF2, 12% for ωB97M-V, 15% for RPBE-D3 and 17% for HSE06-D3. In 70 random cases, two searches that were at least as thorough as this one differed by over 0.05 eV in five (by up to 1.2 eV, or about 50%), and in a sixth only one of them found a minimum with the molecule whole. So a lower structure is missed in a few per cent or more. In 25 cases, 1.3 to 2 times the area moved the energy by 0.02 eV on average (1%), and 0.19 at most. In 27 cases on nine crystalline faces, a slab half as thick again moved it by 0.01 eV on average (1%) and 0.08 at most, but on rutile TiO₂(110) the thickness moved it by up to 0.3 eV (12%).", "adsorption_energy_eV": {"r²SCAN+rVV10": -2.64, "rev-vdW-DF2": -2.09, "RPBE-D3": -1.55, "HSE06-D3": -2.9, "ωB97M-V": -2.72}, "agreement": "The 5 functionals agree on the sign. They span 1.35 eV, or 51% of r²SCAN+rVV10's value.", "log10_of_the_desorption_rate_per_s": {"about": "Only an estimate, which takes the binding energy for the barrier. Its prefactor of 1e16 per second is assumed, and could be off by two or three powers of ten. Each 0.1 eV of error in the energy is about another, and r²SCAN+rVV10 mostly binds too strongly, so the true rate is probably higher, and may lie outside the range. A reaction may come first.", "150 °C": {"r²SCAN+rVV10": -15, "range_over_the_functionals": [-19, -2]}, "300 °C": {"r²SCAN+rVV10": -7, "range_over_the_functionals": [-10, 2]}}, "in_r²SCAN+rVV10": {"geometry": {"about": "A bond here is a distance within 0.4 Å of the sum of two covalent radii, or 0.3 Å with H.", "binding": "Its Hf is bonded to 3 O of the surface; 3 of its Cl are each bonded to 1 Ti of the surface.", "bonds_to_the_surface": {"adsorbate Hf (which had bonds to 4 Cl) to surface O (which had bonds to 2 Ti)": {"ang": [2.07, 2.07], "bond_index_ICOBI": [0.63, 0.63]}, "adsorbate Cl (which had bonds to 1 Hf) to surface Ti (which had bonds to 5 O)": {"ang": [2.48, 2.48, 2.53], "bond_index_ICOBI": [0.45, 0.44, 0.38]}, "adsorbate Hf (which had bonds to 4 Cl) to surface O (which had bonds to 3 Ti)": {"ang": [2.81], "bond_index_ICOBI": [0.1]}}, "height_of_its_lowest_Hf_over_the_outermost_O_ang": 1.35, "its_most_changed_bonds_free_and_adsorbed_ang": {"Hf–Cl": [[2.3, 2.565], [2.3, 2.564], [2.3, 2.563], [2.3, 2.339]]}, "largest_move_in_the_slab_but_for_H_ang": {"O": 0.41}, "shortest_distance_to_its_periodic_images_ang": 6.04}, "parts_of_the_energy_eV": {"straining_the_slab": 1.91, "straining_the_adsorbate": 3.01, "between_its_periodic_images_without_the_slab": 0.01, "joining_the_two_in_those_shapes": -7.57}, "rVV10's_term_within_the_whole_eV": -0.64, "bader_charges_e": {"net_on_the_adsorbate's_atoms": 0.07, "at_its_closest_bonds_before_and_after": {"surface O (which had bonds to 2 Ti)": [-1.04, -1.23], "adsorbate Cl (which had bonds to 1 Hf)": [-0.6, -0.62], "surface Ti (which had bonds to 5 O)": [2.29, 2.32], "adsorbate Hf (which had bonds to 4 Cl)": [2.39, 2.57]}}, "dipole_of_the_free_adsorbate_debye": 0.01, "shift_of_the_vacuum_level_on_adsorption_eV": 0.94, "vibrations": {"about": "Harmonic and unscaled. The slab is fixed but for atoms bonded to the adsorbate (unless 6.5 or more times as heavy as their partner), so some modes are partly the slab's. The zero-point change is with all of it fixed. The adsorbed list has only modes with over 12% of their kinetic energy on the adsorbate, so it may lack the Hf–O stretching against the surface, in which mostly the slab's lighter atom moves. Modes against the surface are rough, and those under 100 cm⁻¹ aren't listed.", "free_per_cm": [398, 396, 396, 383, 103, 103, 103, 103, 103], "adsorbed_per_cm": [386, 376, 360, 359, 310, 306, 260, 240, 232, 225, 208, 203, 190, 136, 120, 109, 105], "change_of_zero_point_energy_on_adsorption_eV": 0.04}, "other_relaxed_structures": [{"binding": "Its Hf is bonded to 1 O of the surface; 2 of its Cl are each bonded to 1 Ti of the surface.", "closest_bonds": ["adsorbate Hf (which had bonds to 4 Cl) to surface O (which had bonds to 2 Ti), 2.00 Å", "adsorbate Cl (which had bonds to 1 Hf) to surface Ti (which had bonds to 5 O), 2.53 Å"], "energy_from_the_same_zero_eV": -2.05}], "structure": {"about": "In Å, from the slab's nearest atom, with z along the outward normal.", "cell_ang": [[11.325, 0.0, 0.0], [0.0, 10.247, 0.0], [0.0, 0.0, 34.0]], "adsorbate": ["Hf -1.52 -0.36 1.35", "Cl -1.52 2.19 1.53", "Cl 0.18 -2.26 1.63", "Cl -1.52 -0.16 3.68", "Cl -3.22 -2.26 1.63"], "nearest_atoms_of_the_slab": ["O 0.00 0.00 0.00", "O -3.05 0.00 0.00", "Ti 0.40 -1.80 -0.80", "Ti -3.45 -1.80 -0.80", "Ti -1.52 3.41 -0.69", "O -1.53 -2.15 -0.82", "O -3.44 2.94 -0.72", "O 0.39 2.94 -0.72", "O 2.28 -2.23 -0.67", "O -5.33 -2.23 -0.67", "O -1.53 1.57 -1.59", "O -1.53 5.09 0.03", "O 0.37 -3.64 -1.43", "O -3.42 -3.64 -1.43", "Ti -3.38 1.12 -1.52", "Ti 0.33 1.12 -1.52"]}}, "orbital_levels_from_the_vacuum_eV": {"about": "A thin slab's edges differ from a thick crystal's, and may be those of either face. An empty level within 1.2 eV of the vacuum is left out.", "r²SCAN+rVV10": {"clean_slab_over_the_whole_zone": {"highest_filled": -7.73, "lowest_empty": -4.96}, "free_adsorbate": {"highest_filled": -8.66, "lowest_empty": -2.77}, "clean_slab_on_the_mesh": {"highest_filled": -7.85, "lowest_empty": -4.96}, "with_the_adsorbate_on_the_mesh": {"highest_filled": -8.21, "lowest_empty": -5.91, "shares_of_those_on_the_adsorbate": [0.91, 0.0]}}, "HSE06": {"clean_slab_over_the_whole_zone": {"highest_filled": -8.46, "lowest_empty": -4.55}, "free_adsorbate": {"highest_filled": -9.29, "lowest_empty": -2.47}, "clean_slab_on_the_mesh": {"highest_filled": -8.58, "lowest_empty": -4.55}, "with_the_adsorbate_on_the_mesh": {"highest_filled": -8.81, "lowest_empty": -5.53, "shares_of_those_on_the_adsorbate": [0.92, 0.0]}}}, "runs_below": "They are those on the slab with its adsorbate, and any that ran out of memory. The references' had like inputs, and are left out with their warnings. The first steps were stopped after six on purpose, which the DFT code can call a failure.", "run_times": ["relaxations with a learned potential, and not DFT, 2 runs (149 atoms): 1 to 13 s each on one shared H100.", "anneals by molecular dynamics, and relaxations with a learned potential, and not DFT (149 atoms): 25 s on one shared H100.", "search for poses with the learned potential PET-MAD-S 1.6.0 and D3 (149 atoms): 1,394 s on 16 vCPUs (AMD EPYC).", "r²SCAN+rVV10 first steps from several poses in the DFT code, 2 runs (149 atoms): 295 to 350 s each on 8 vCPUs (AMD EPYC).", "r²SCAN+rVV10 forces at displaced structures, for vibrations, in the DFT code (149 atoms): 1,909 s on 8 vCPUs (AMD EPYC).", "r²SCAN+rVV10 single point, 2 runs (149 atoms): 202 to 292 s each on 8 vCPUs (AMD EPYC).", "rev-vdW-DF2 and RPBE single points (149 atoms): 43 s on 8 vCPUs (AMD EPYC).", "HSE06 single point (149 atoms): 18 s on one H200.", "ωB97M-V single point (149 atoms): 32 s on one H100."]}